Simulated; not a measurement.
{"formula": "Ba2InSi", "space_group": "Amm2", "property": "optical response and colour of a metal", "method": {"name": "r²SCAN", "program": "dft", "known_error": "In our tests on 21 metals, its reflectance near 633 nm missed the measured one by 4 percentage points in the median, but by 19 to 28 in copper, TiN and AuAl₂, and in an earlier test by 38 in VN."}, "notes": ["The spectrum is that of independent particles, without local fields or spin–orbit coupling. The free electrons' damping isn't calculated, but taken as 0.1 eV. The transitions between bands are smeared by 0.1 eV, and their lifetimes, which would smooth peaks and dips, are left out.", "A reflectance is a flat surface's at normal incidence, and the colour is that of its mirror reflection in daylight. They and ε are means over polarisations. The film is free-standing and has that mean ε, and the sunlight is AM1.5G. The sphere is far smaller than the wavelength, and a value for a range is a mean over photon energy.", "The lowest plasmon is taken as the first energy at which ε₁ rises through zero with an ε₂ under 2, or under 5 if that zero is sharp. The strongest peak of energy loss can lie far higher. Over 8 eV ε₁ often grazes zero, so the plasmon can be many eV wide, and another zero could have counted. Its energy hasn't been tested against measurement."], "structure": {"cell": {"a": 7.649, "b": 5.102, "c": 15.13}, "sites": [["Ba", "2a", 0, 0, 0], ["Ba", "2a", 0, 0, 0.2624], ["Ba", "2b", 0.5, 0, 0.1151], ["Ba", "2b", 0.5, 0, 0.8226], ["In", "4c", 0.3116, 0, 0.4659], ["Si", "4c", 0.162, 0, 0.634]], "relaxed_in": "r²SCAN", "starting_structure": "a calculated one from the Alexandria database"}, "values": {"unscreened_plasma_energy_of_free_electrons_eV": 1.79, "least_unscreened_plasma_energy_over_polarisations_eV": 1.03, "polarisation_of_plasmon_and_onset": "along b", "lowest_plasmon_eV": 10.0, "interband_onset_eV": null, "reflectance_percent": {"450 nm": 46, "550 nm": 42, "633 nm": 42, "650 nm": 41}, "permittivity_at_633_nm": {"ε1": 8.7, "ε2": 14}, "interband_ε2": {"0.5 eV": 14, "0.75 eV": 15, "1 eV": 15, "1.25 eV": 13, "1.5 eV": 11, "2 eV": 15, "3 eV": 11, "5 eV": 5.5}, "colour_CIELAB": {"L*": 71, "a*": 2, "b*": -3, "C*": 4}, "sunlight_absorbed_by_an_opaque_piece_percent": 58, "daylight_through_a_10_nm_film_percent": 31, "width_of_hyperbolic_range_eV": 0.05, "absorption_of_a_small_sphere_in_water_um2_per_um3": {"400 to 700 nm": 16, "700 to 1350 nm": 6.4}, "mean_interband_ε2_from_800_to_2500_nm": 14}, "ground_state": {"method": "r²SCAN", "program": "dft", "energy_above_hull_meV_per_atom": 59, "magnetic_order": "none"}, "notes_on_the_results": {"notes": ["The free electrons' plasma energy is 1.79 eV (1.9 along a, 2.2 along b and 1.0 along c). The plasmon is given for light polarised along b, where the crystal conducts best. That polarisation's ε₁ first rises through zero at 0.46 eV, but with an ε₂ of 13 that is too damped to count as a plasmon. The lowest zero that is sharp, or has little loss, is the plasmon at 10.00 eV.", "Up to 8 eV, the mean ε₂ of the transitions between bands has local peaks of 15 at 0.7 eV and 15 at 2.1 eV. For light polarised along b, the ε₂ of the transitions between bands is already over 1 at 0.3 eV, the lowest energy that is looked at, so no onset is given. A clear window, in which it stays under 1 just above the plasmon, is looked for only where the plasmon lies under 5 eV.", "At 633 nm, by axis, ε is 6.7 + 14i along a, 8.4 + 9.9i along b and 11 + 19i along c. Depending on the polarisation, it reflects 42% along a, 36% along b and 48% along c, a contrast of 11 points by the unrounded values.", "The absorption of a small sphere of it in water has no strong, clear peak between 0.5 and 5 eV, but rises to 86 μm² per μm³ by 5 eV. The sphere's plasmon needs ε₁ near −3.5 and a small ε₂.", "From 0.3 eV, the lowest energy that is looked at, to 0.35 eV the crystal is hyperbolic: ε₁ is negative for one polarisation and positive for another, and in both larger in size than ε₂. The loss matters least at 0.30 eV, where ε is −6.2 + 30i along a, −29 + 21i along b and 18 + 11i along c. Its upper end is set by the negative ε₁, and just beyond it ε is −14 + 15i along b."]}, "run_times": {"this_property": ["r²SCAN single point with independent-particle optics (8 atoms, 192 k-points, 96-point k-mesh for the optics, 136 bands, k·p interpolation between the k-points): 2.5 min on 4 vCPUs (Intel Xeon)."]}}